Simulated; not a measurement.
{"formula": "TlI", "space_group": "Pm-3m", "property": "Seebeck coefficient against doping and temperature", "of": {"carriers": "electrons"}, "method": {"name": "Boltzmann equation at a constant relaxation time, on HSE06's bands with spin–orbit coupling, as our own script fitted them to its levels and r²SCAN's", "program": "The DFT code and BoltzTraP2 26.3.1", "known_error": "In our only tests with gaps over 1 eV in r²SCAN, on three oxides and TiCoSb, whose gaps reach 2.2 eV, it fell short of all 14 measured coefficients, typically by a third."}, "notes": ["BoltzTraP2 interpolated the bands from 232 k-points that symmetry leaves distinct, and misses further points near the edges by about 1 meV.", "Each mass is that of one parabolic band with as many electrons and the same conductivity or Seebeck coefficient.", "While one sign of carrier conducts, the coefficient depends on how the relaxation time changes with energy, and not on its length. The second set of values has scattering in proportion to the density of states, which in doped crystals missed measurements by more, nearly always falling short, and sometimes had the wrong sign.", "The highest power factor is sought among the dopings of 10¹⁷ to 10²¹ per cm³ that give the coefficient the carriers' own sign, and leave the Fermi level within 0.5 eV of the gap.", "Doping only moves the Fermi level in the static crystal's bands, which is crude at 10²¹ per cm³. Phonon drag and polarons are left out, and whether the crystal can be so doped or so heated isn't calculated.", "The remaining notes are on the crystal's structure and ground state.", "A real form can lie above another if it is made at high pressure or temperature. DFT can also misrank two forms, as r²SCAN puts rutile above anatase, and hcp Co above bcc.", "Without spin–orbit coupling, the gap in r²SCAN+rVV10 of a halide of Tl or Pb is typically about 10% too narrow.", "With spin–orbit coupling a gap in r²SCAN+rVV10 is usually too narrow, so it needn't be nearer the real one than the gap without."], "caution": "Some of these results are doubtful; see the notes after them.", "values": {"net_doping_per_cm3": [1e+18, 1e+19, 1e+20, 1e+21], "seebeck_coefficient_microvolt_per_K": {"300 K": [-322, -142, -39, null], "600 K": [-413, -222, -77, null], "900 K": [-468, -275, -112, null]}, "seebeck_coefficient_with_scattering_by_density_of_states_microvolt_per_K": {"300 K": [-272, -103, -18, null], "600 K": [-360, -172, -40, null], "900 K": [-411, -219, -64, null]}, "conductivity_over_relaxation_time_1e18_per_ohm_m_s": {"300 K": [0.1, 1.0, 8.6, null], "600 K": [0.098, 0.97, 8.5, null], "900 K": [0.093, 0.92, 8.2, null]}, "undoped_seebeck_coefficient_microvolt_per_K": {"900 K": -224}, "undoped_seebeck_coefficient_with_scattering_by_density_of_states_microvolt_per_K": {"900 K": -689}, "undoped_conductivity_over_relaxation_time_1e18_per_ohm_m_s": {"900 K": 0.0036}, "undoped_carriers_of_each_sign_per_cm3": {"900 K": 2.7e+16}, "fermi_level_above_the_conduction_band_bottom_eV": {"300 K": [-0.03, 0.05, 0.27, null], "600 K": [-0.12, 0.02, 0.26, null], "900 K": [-0.23, -0.04, 0.24, null]}, "conductivity_mass_in_electron_masses": {"300 K": [0.27, 0.28, 0.33, null], "600 K": [0.29, 0.29, 0.33, null], "900 K": [0.3, 0.31, 0.34, null]}, "seebeck_mass_in_electron_masses": {"300 K": [0.26, 0.26, 0.28, null], "600 K": [0.27, 0.27, 0.29, null], "900 K": [0.27, 0.28, 0.3, null]}, "highest_power_factor_over_relaxation_time_1e10_W_per_m_K2_s": {"300 K": 2.1, "600 K": 5.7, "900 K": 10}, "doping_at_that_power_factor_per_cm3": {"300 K": 1e+19, "600 K": 3e+19, "900 K": 7e+19}, "seebeck_coefficient_at_that_power_factor_microvolt_per_K": {"300 K": -132, "600 K": -134, "900 K": -131}, "gap_of_these_bands_eV": 1.26}, "structure": {"cell": {"a": 4.186}, "sites": [["Tl", "1a", 0, 0, 0], ["I", "1b", 0.5, 0.5, 0.5]], "relaxed_in": "r²SCAN+rVV10", "starting_structure": "a calculated one from the Materials Project"}, "ground_state": {"method": "r²SCAN+rVV10", "program": "dft", "energy_above_hull_meV_per_atom": 9, "magnetic_order": "none"}, "notes_on_the_results": {"notes": ["The bands are r²SCAN's, corrected by a fit to HSE06's own levels at 58 k-points. Near the edges the fit misses a point that is left out of it by about 1 meV, on average.", "The bands have a gap of 1.26 eV, against a gap of 1.02 eV in r²SCAN with spin–orbit coupling.", "Within 0.3 eV of their bottom, the conduction bands have minima at R (one valley). Valleys with a barrier of under 15 meV between them count as one.", "The undoped values hang on the gap, and the coefficient above all on the assumption that electrons and holes have the same relaxation time. At 900 K they hold only for a perfect crystal, since a real one's defects can outnumber so few carriers. At 300 and 600 K the gap is too wide for the sums to give them.", "A null Seebeck coefficient at one doping is where the Fermi level would lie over 0.5 eV beyond the gap, which wasn't calculated.", "The remaining notes are on the crystal's structure and ground state.", "The crystal lies 9 meV per atom above another structure of this formula, a measured one (COD 9008981) in space group Cmcm."]}, "run_times": {"this_property": ["r²SCAN single point, 2 runs (2 atoms): 2 s (128 k-points) and 3 s (500 k-points) on 4 vCPUs.", "r²SCAN single point with band energies, 3 runs (2 atoms, 128 k-points): from 3 s (bands at 50 k-points) to 4 s (bands at 7 k-points) on 4 vCPUs, summing to 11 s.", "r²SCAN+SOC single point with band energies, 5 runs (2 atoms, 128 k-points): from 5 s (bands at 28 k-points) to 12 s (bands at 10 k-points) on 4 vCPUs, summing to 52 s.", "Gaussian-process model of a hybrid's correction to the bands, 3 runs: 1 s each on 4 vCPUs, summing to 3 s.", "HSE06+SOC single point with band energies, 2 runs (2 atoms, 5×5×5 k-mesh, light settings): 13 s (bands at 20 k-points) and 14 s (bands at 28 k-points) on 16 vCPUs (AMD EPYC).", "BoltzTraP2, band interpolation and Boltzmann transport (2 atoms, 5 bands, 232 irreducible k-points): 6 s on 4 vCPUs (AMD EPYC).", "BoltzTraP2, band interpolation and search for valleys (2 atoms, 5 bands, 232 irreducible k-points): 3 s on 4 vCPUs (AMD EPYC).", "Together these used 13 vCPU-minutes."]}}